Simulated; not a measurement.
{"formula": "AgBiSeS", "space_group": "P6_3mc", "property": "effective masses", "method": {"name": "r²SCAN+rVV10 without spin–orbit coupling or phonons, as the bare bands' conductivity masses, averaged over each edge's carriers at 300 K", "program": "The DFT code and BoltzTraP2 26.3.1", "known_error": "Without spin–orbit coupling, masses in compounds of Tl, Pb, Bi, Po or At can be far off, and in our tests on two lead chalcogenides were about four times the measured ones or more."}, "notes": ["A carrier's mass is the harmonic mean over directions.", "The distance to the next band is the least at one k-point, among the states within 0.1 eV of the edge.", "Spin–orbit coupling on its heavy atoms can change the masses markedly.", "Coordinates of k are in the reciprocal axes of the conventional cell.", "The remaining notes are on the crystal's structure and ground state.", "r²SCAN+rVV10 puts Cu's and Ag's filled d levels too high, so such a compound's gap is typically 0.6 to 1.1 eV too narrow, and can close.", "With spin–orbit coupling a gap in r²SCAN+rVV10 is usually too narrow, so it needn't be nearer the real one than the gap without."], "values": {"electron_mass_mₑ": 0.19, "electron_masses_by_direction_mₑ": {"in the ab plane": 0.13, "along c": 17}, "electron_density_of_states_mass_mₑ": 0.53, "effective_density_of_conduction_states_at_300_K_per_cm3": 9.8e+18, "conduction_bottom_at": "Γ", "distance_to_the_next_conduction_band_eV": 0.0, "hole_mass_mₑ": 1.2, "hole_masses_by_direction_mₑ": {"in the ab plane": 1.1, "along c": 1.5}, "hole_density_of_states_mass_mₑ": 5.8, "effective_density_of_valence_states_at_300_K_per_cm3": 3.5e+20, "valence_top_at": "near k = (0.15, 0.15, 0)", "distance_to_the_next_valence_band_eV": 0.0}, "structure": {"cell": {"a": 4.143, "c": 13.876}, "sites": [["Ag", "2a", 0, 0, 0], ["Bi", "2b", "1/3", "2/3", 0.2227], ["Se", "2b", "1/3", "2/3", 0.5909], ["S", "2a", 0, 0, 0.3233]], "relaxed_in": "r²SCAN+rVV10", "starting_structure": "a calculated one from the Alexandria database"}, "ground_state": {"method": "r²SCAN+rVV10", "program": "dft", "energy_above_hull_meV_per_atom": 24, "magnetic_order": "none"}, "run_times": {"this_property": ["r²SCAN+rVV10 single point with band energies, 2 runs (8 atoms, 72 k-points): 10 s (bands at 1 k-point) and 20 s (bands at 28 k-points) on 4 vCPUs (AMD EPYC).", "r²SCAN+rVV10 single point with band energies, 5 runs (8 atoms, 72 k-points): from 9 s (bands at 148 k-points) to 21 s (bands at 320 k-points) on 16 vCPUs (AMD EPYC), summing to 82 s.", "BoltzTraP2, band interpolation and Boltzmann transport (8 atoms, 8 bands, 563 irreducible k-points): 32 s on 4 vCPUs (AMD EPYC).", "Together these used 26 vCPU-minutes."]}}